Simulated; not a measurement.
{"formula": "WMo2Se4S2", "space_group": "P3m1", "property": "piezoelectric response", "method": {"name": "r²SCAN+rVV10, from the Berry phases and stresses of strained cells, the Born charges and the vibrations at Γ, at 0 K, with the response to a field in r²SCAN", "program": "dft", "known_error": "In our tests of r²SCAN on three crystals like wurtzite, d₃₃ was 2 to 20% from the measured one, and a soft crystal's coefficients, or those whose electrons' and atoms' parts largely cancel, can be much further off."}, "notes": ["The coefficients are the independent ones of one domain, in Voigt's notation, with x along a and y in the plane of a and b. e is for a held strain, and d for a free crystal. Both change sign in the inverted crystal.", "The values leave out spin–orbit coupling."], "caution": "Some of these results are doubtful; see the notes after them.", "structure": {"cell": {"a": 3.255, "c": 19.965}, "sites": [["W", "1a", 0, 0, 0], ["Mo", "1a", 0, 0, 0.3498], ["Mo", "1b", "1/3", "2/3", 0.6801], ["Se", "1a", 0, 0, 0.5962], ["Se", "1a", 0, 0, 0.7639], ["Se", "1b", "1/3", "2/3", 0.2659], ["Se", "1b", "1/3", "2/3", 0.4337], ["S", "1b", "1/3", "2/3", 0.0769], ["S", "1b", "1/3", "2/3", 0.9231]], "relaxed_in": "r²SCAN+rVV10", "starting_structure": "a calculated one from the Alexandria database"}, "values": {"largest_longitudinal_e_C_per_m2": null, "largest_longitudinal_d_pC_per_N": null, "largest_shear_d_pC_per_N": null, "size_of_hydrostatic_d_pC_per_N": null, "largest_longitudinal_g_mV_m_per_N": null, "largest_thickness_coupling_k2_percent": null, "largest_shear_thickness_coupling_k2_percent": null, "largest_clamped_film_e31f_C_per_m2": null, "largest_harvesting_figure_GPa": null, "e_C_per_m2": null, "d_pC_per_N": null}, "ground_state": {"method": "r²SCAN+rVV10", "program": "dft", "energy_above_hull_meV_per_atom": 21, "magnetic_order": "none"}, "notes_on_the_results": {"notes": ["No reliable coefficients were found. With the atoms free, the lowest eigenvalue of the elastic constants, which counts a shear's constant twice, is −320.9 GPa, and still −13.3 GPa with the vibrations and strains stiffened by their likely error, so in this method the structure is mechanically unstable. The lowest eigenvalue belongs to the strain ε₄, with x along a and y in the plane of a and b. What the strained cells gave in r²SCAN+rVV10 follows. Those numbers are for a cell that is held in this shape, and don't count as results. Elastic constants, with the atoms free and no field: C₁₁ = 202, C₁₂ = 47.4, C₁₃ = 8.7, C₃₃ = 42.2, C₄₄ = −160 and C₁₄ = 0.5 GPa. Piezoelectric stress coefficients, with x along a and y in the plane of a and b: e₁₅ = −0.05, e₂₂ = −0.11, e₃₁ = 0.00 and e₃₃ = 0.00 C/m².", "The lowest vibration at Γ, at 5 cm⁻¹, is too near zero to tell whether the crystal would distort.", "The remaining notes are on the crystal's structure and ground state.", "At its size, the gap in r²SCAN+rVV10 is typically 20 to 40% too narrow, by our tests, and can be under half the real one."]}, "run_times": {"this_property": ["r²SCAN+rVV10 finite-difference Γ-point phonons with their ground state (9 atoms, 144 k-points): 86 s on 16 vCPUs (AMD EPYC).", "r²SCAN DFPT permittivity and Born charges with their ground state (9 atoms, 144 k-points, further k-points of its own for the field's response): 30 s on 16 vCPUs (AMD EPYC).", "r²SCAN+rVV10 single point with Berry-phase polarisation, 5 runs (9 atoms, 200 k-points): 25 to 47 s each on 4 vCPUs (AMD EPYC), summing to 3.2 min.", "Together these used 44 vCPU-minutes."]}}